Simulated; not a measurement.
{"formula": "Ge3Si2O(PO4)6", "space_group": "P-31c", "property": "vacancy", "of": {"defect": "P vacancy", "charge": 0}, "method": {"name": "r²SCAN supercell, relaxed in a fixed cell", "program": "dft", "known_error": "In 25 pure metals the vacancy's energy was 0.3 eV from the measured one on average and up to 1.1 eV off, and five vacancies other than O's in compounds with a gap were 0.2 to 1.1 eV too low; no alloy or metallic compound was checked, and of magnetic compounds only two oxides, whose O vacancies were 0.3 and 0.9 eV too high."}, "notes": ["It is in a supercell of 216 atoms that repeats every 13.8 Å.", "In the compound the chemical potential of P is at most its element's, and wherever it is lower, the vacancy costs less by as much.", "Only the neutral defect was calculated, though in a crystal with a gap a charged one may cost less.", "The remaining notes are on the crystal's structure and ground state.", "The gap in r²SCAN is typically 20 to 30% too narrow, by our tests."], "structure": {"cell": {"a": 7.98, "c": 16.496}, "sites": [["Ge", "2c", "1/3", "2/3", 0.25], ["Ge", "4f", "1/3", "2/3", 0.5241], ["Si", "4e", 0, 0, 0.1531], ["P", "12i", 0.0475, 0.3855, 0.3922], ["O", "2a", 0, 0, 0.25], ["O", "12i", 0.0463, 0.207, 0.8828], ["O", "12i", 0.1155, 0.5405, 0.9105], ["O", "12i", 0.1373, 0.4717, 0.311], ["O", "12i", 0.1988, 0.4445, 0.4592]], "relaxed_in": "r²SCAN", "starting_structure": "a measured one from the Crystallography Open Database"}, "values": {"formation_energy_with_its_atom_put_in_its_element_eV": 13.0, "the_same_with_no_atom_moved_eV": 16.19, "element_as": "black P (space group Cmce; measured enthalpies usually start from red P or else from white P, which lies higher)", "change_of_net_moment_muB": 1.0}, "ground_state": {"method": "r²SCAN", "program": "dft", "energy_above_hull_meV_per_atom": 0, "magnetic_order": "none"}, "notes_on_the_results": {"notes": ["Relaxing moves the nearest atoms: 4 O by between 0.64 Å inwards and 0.20 Å outwards. That counts only the distance from the site, and the whole move is up to 1.69 Å. The distances that shorten by 0.4 Å or more, to under 3.6 Å, are 2 O–O from 2.52 to 1.38 Å, 1 Ge–O from 3.63 to 2.70 Å, 1 Ge–O from 4.08 to 2.75 Å, 1 O–P from 3.96 to 3.07 Å, 1 O–O from 3.05 to 2.51 Å, 1 O–O from 3.90 to 2.66 Å and 4 more, which may include new bonds.", "The crystal's gap in r²SCAN is 5.36 eV, and the vacancy leaves 1.0 electrons in it, about 0.4 eV above the valence band, and 3.0 electrons in it, about 1.0 eV above the valence band (from 0.8 to 1.2 eV in this cell), and 1.0 electrons in it, about 1.6 eV above the valence band, and 1.0 empty states in it, about 2.2 eV above the valence band. Further empty levels lie down to about 0.3 eV under the conduction band, and further filled levels lie up to about 0.1 eV above the valence band.", "A learned potential (PET-OMat) gave DFT its first guess. It also pushed the atoms around this vacancy to look for other minima, and the lowest that it reached in that way led DFT to the form that counts. Such a search can miss a still lower one. Ten further starting structures for DFT had a new bond or two between the vacancy's anions, or one anion moved into the empty site. Those gave no clearly lower form. Also relaxed: the same site from a starting structure with bonded anions, 0.09 eV higher (its largest move is O's 2.16 Å, its shortest new contact is O–O at 1.31 Å and its highest filled level lies about 1.5 eV above the valence band); the same site from a starting structure with bonded anions, 0.19 eV higher (its largest move is O's 1.50 Å, its shortest new contact is O–O at 1.32 Å and its highest filled level lies about 1.3 eV above the valence band); the same site from a starting structure with an anion in the empty site, 0.24 eV higher (its largest move is O's 1.52 Å, its shortest new contact is O–O at 1.36 Å and its highest filled level lies about 1.3 eV above the valence band); the same site from the undistorted crystal, 0.30 eV higher; the same site from a starting structure with an anion in the empty site, 0.39 eV higher; the same site from a starting structure with bonded anions, 0.46 eV higher; the same site from a starting structure with an anion in the empty site, 0.58 eV higher; the same site from a starting structure with bonded anions, 0.84 eV higher."]}, "run_times": {"this_property": ["Choice of a supercell: 1 s on 16 vCPUs (AMD EPYC).", "The learned potential PET-OMat, relaxations of a supercell with a vacancy (215 atoms, 1 defect position): 8.9 min on 16 vCPUs (AMD EPYC).", "r²SCAN relaxation in a fixed cell, 25 runs (9 k-points): from 6.4 min (215 atoms, 12 steps) to 25 min (215 atoms, spin-polarised, 16 steps) on 16 vCPUs (Intel Xeon), summing to 5.2 h.", "r²SCAN single point, 26 runs: from 37 s (72 atoms, 27 k-points) to 14 min (215 atoms, 9 k-points, spin-polarised) on 16 vCPUs (Intel Xeon), summing to 2.9 h.", "Together these used 131 vCPU-hours.", "Its runs, timed or not, include those on the perfect crystal, but not any shared ones behind its element's energy."]}}